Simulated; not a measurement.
{"formula": "Ca2NiPt3Al4", "space_group": "P-4m2", "property": "plasma frequency and Fermi velocity", "method": {"name": "r²SCAN", "program": "The DFT code and BoltzTraP2 26.3.1", "known_error": "In our tests on 28 metals, its plasma frequencies missed the measured ones by 13% in the median and were mostly too high, most of all in the magnets Fe and FeSn, at 1.7 and 2.6 times the measured."}, "notes": ["BoltzTraP2 interpolated the bands from 288 irreducible k-points. The sums over the Fermi surface are at 300 K, without spin–orbit coupling. The plasma frequency is Drude's, unscreened. All electrons are taken to have one mean free path λ, which isn't calculated. Correlations that make electrons heavier are left out."], "structure": {"cell": {"a": 4.213, "c": 10.26}, "sites": [["Ca", "2g", 0, 0.5, 0.2419], ["Ni", "1a", 0, 0, 0], ["Pt", "1b", 0.5, 0.5, 0], ["Pt", "2g", 0, 0.5, 0.6365], ["Al", "1c", 0.5, 0.5, 0.5], ["Al", "1d", 0, 0, 0.5], ["Al", "2g", 0, 0.5, 0.88]], "relaxed_in": "r²SCAN", "starting_structure": "a calculated one from the Alexandria database"}, "values": {"plasma_frequency_eV": 4.31, "rms_fermi_velocity_1e5_m_per_s": 5.17, "resistivity_times_mean_free_path_1e-16_ohm_m2": 14.7, "lowest_plasma_frequency_eV": 3.49, "highest_plasma_frequency_eV": 4.67, "resistivity_times_mean_free_path_along_best_axis_1e-16_ohm_m2": 12.0, "resistivity_times_mean_free_path_along_worst_axis_1e-16_ohm_m2": 27.4}, "ground_state": {"method": "r²SCAN", "program": "dft", "energy_above_hull_meV_per_atom": 45, "magnetic_order": "none"}, "notes_on_the_results": {"notes": ["The plasma frequency is 4.67 eV in the ab plane and 3.49 along c, with a root mean square of 4.31. On their own k-mesh, these sums have 0.48 states per eV and atom at the Fermi level.", "The resistivity times λ is 12.0 × 10⁻¹⁶ Ω m² in the ab plane and 27.4 along c, with a harmonic mean of 14.7."]}, "run_times": {"this_property": ["r²SCAN single point with band energies (10 atoms, 256 k-points, bands at 50 k-points): 24 s on 4 vCPUs (AMD EPYC).", "r²SCAN single point with band energies, 4 runs (10 atoms, 256 k-points): from 14 s (bands at 126 k-points) to 19 s (bands at 320 k-points) on 16 vCPUs (AMD EPYC), summing to 68 s.", "BoltzTraP2, band interpolation and Boltzmann transport, 3 runs (10 atoms, 10 bands): from 5 s (50 irreducible k-points) to 6 s (288 irreducible k-points) on 4 vCPUs (AMD EPYC), summing to 16 s.", "Together these used 21 vCPU-minutes."]}}